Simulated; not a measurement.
{"formula": "Ba2Ag2SeSF2", "space_group": "P4mm", "property": "second-order optical susceptibility", "method": {"name": "r²SCAN perturbation theory to third order, for the electrons at low frequency with the ions held", "program": "The DFT code, with our own scripts for the figures over directions", "known_error": "In our tests on 17 crystals with gaps over 1.5 eV in r²SCAN, a main entry was typically 15% from the one measured with infrared light and at worst 3 times it, in NaNO₂, and small entries were far rougher."}, "notes": ["The response has local fields but no excitons, and keeps r²SCAN's own gap, which is about 1.8 eV on its k-mesh, though a mesh can miss the band edges.", "d is half of χ⁽²⁾, in Voigt's notation with x, y and z along a, b and c. Symmetry, and Kleinman's at low frequency, gives the entries that aren't listed, and all change sign in the inverted crystal.", "A powder's d is Kurtz and Perry's root mean square over orientations, which ignores phase matching. The largest d is a size, without its sign.", "Miller's ratio is the powder's d over the cube of the mean linear susceptibility.", "The remaining notes are on the crystal's structure and ground state.", "r²SCAN puts Cu's and Ag's filled d levels too high, so such a compound's gap is typically 0.6 to 1.1 eV too narrow, and can close."], "structure": {"cell": {"a": 4.297, "c": 9.445}, "sites": [["Ag", "2c", 0.5, 0, 0], ["Ba", "1a", 0, 0, 0.3258], ["Ba", "1b", 0.5, 0.5, 0.6508], ["Se", "1a", 0, 0, 0.8144], ["S", "1b", 0.5, 0.5, 0.1718], ["F", "2c", 0.5, 0, 0.4889]], "relaxed_in": "r²SCAN", "starting_structure": "a calculated one from the Open Quantum Materials Database"}, "values": {"powder_d_pm_per_V": 1.3, "largest_d_with_pump_and_harmonic_polarised_alike_pm_per_V": 1.54, "light_polarised_for_that_d": "at θ = 52° from z, at any φ", "d_pm_per_V": {"d31": 1.26, "d33": 0.42}, "refractive_indices_for_light_polarised": {"across c": 2.29, "along c": 2.039}, "miller_ratio_pm_per_V": 0.022}, "ground_state": {"method": "r²SCAN", "program": "dft", "energy_above_hull_meV_per_atom": 2, "magnetic_order": "none"}, "run_times": {"this_property": ["r²SCAN DFPT Raman tensors and χ⁽²⁾ with their ground state (8 atoms, 108 k-points, 256-point k-mesh for the density and further k-points of its own for the field's response): 60 s on 16 vCPUs (AMD EPYC)."]}}